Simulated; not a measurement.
{"film": "RhSi", "face": "MnP-type RhSi(011)", "precursor": "Rh(Me-amd)(CO)2", "co_reactants": ["SiH3N(CH3)2"], "abbreviations": {"HMe-amd": "N,N'-dimethylacetamidine, C4H10N2", "Me-amd": "N,N'-dimethylacetamidinate, C4H9N2"}, "about": "A calculated cycle of thermal atomic layer deposition (ALD), in growth on one face of the film itself, so it says nothing of nucleation on another material. Its values are calculated, and use a measurement only where they say so. The precursor and the process may never have been tried, and volatility wasn't calculated. * marks an adsorbed species, (g) a gas and (s) a solid. Formulas show which atoms are joined, and no multiple bonds.", "caveat": "In rev-vdW-DF2's tests of this slab with Cl, CO and an adatom, a finer k-mesh than the energies' moved an energy of adsorption by up to 0.02 eV (1.2%), and more held layers by 0.05 eV (3.8%), where the percentages are of those energies' mean size. The film is taken to be this form of the crystal, though it may grow in another, or be amorphous.", "series": ["Thermal ALD on MnP-type RhSi(011) with SiH3N(CH3)2, in which the metal's precursor changes", "Thermal ALD on MnP-type RhSi(011) from Rh(Me-amd)(CO)2, in which the co-reactant changes", "Thermal ALD from Rh(Me-amd)(CO)2 and SiH3N(CH3)2, in which the film or its face changes"], "conditions": "Rh(Me-amd)(CO)2 at 10 Pa for 2 s, then SiH3N(CH3)2 at 100 Pa for 10 s, each followed by 5 s in vacuum.", "method": {"slab": "The slab was cut from the crystal at rev-vdW-DF2's lattice (a = 5.570, b = 3.107, c = 6.393 Å), and is 7.0 Å thick, with its lowest 50% of atoms held and Si outermost. In rev-vdW-DF2 it had the lowest surface energy of 38 endings of 9 low-index faces that aren't polar, each in its smallest cell, at chemical potentials midway between those of the film's equilibria with its two neighbouring solids.", "dft": "Plane-wave PAW DFT in our DFT code. Each adsorbed fragment and each step was calculated alone on a slab about 11 to 14 Å wide. Learned potentials proposed poses and paths, and rev-vdW-DF2 gave the structures and the adsorbates' harmonic vibrations. r²SCAN+rVV10, optB88-vdW and RPBE are single points on those. optB88-vdW is close kin to rev-vdW-DF2, so their agreement shows little. RPBE has no dispersion, and can leave a molecule unbound on those structures, which acts as a false barrier to its landing, so its kinetics means little for bulky precursors.", "network": "The steps were listed by rule: the loss of each ligand, the scissions of small fragments, chosen transfers of H and of ligands, and the ways to volatile products. A step outside that list may be faster. A metal complex or silane that any of our cycles doses is taken only in the pose in which it lands, even where a step makes it on the face. Some have a form that is lower by 0.2 to about 2 eV, so such a step can be far too slow. A larger ligand breaks down only by the one or two routes that a rough search with the learned potential PET-MAD found easiest, and takes H in one order. That choice matters: for one Ru precursor, adding other cycles' carbon fragments cut the growth 7 to 600 times, and the precursor's own deposition thousands of times.", "rates": "Harmonic transition-state theory, on the adsorbates' own modes less a saddle's lowest, with those under 50 cm⁻¹ raised to that, and ideal gases with their full entropy. There's no tunnelling, and equivalent paths count once. Diffusion and a molecule's landing in its adsorbed state are assumed to have no barrier. An atom joins or leaves a solid, with no barrier, as a bare adatom. On a flat face a lone one usually lies well above the solid, so the last ligand may leave more easily at a real step or island. A metal atom can also do so with one of the face's O, as at a kink, and in a further run with one halogen. Either can give etching, which may or may not be real. Where DFT's layers of a compound film's own elements, or of Al or Zn, gather into islands, atoms also pass straight between those and the solids, which can speed etching as well as growth, though a step's values are a lone adatom's. Other atoms first have to leave theirs.", "simulation": "Our own mean-field rate equations, with 15 sites a nm² and nothing fitted to measurements, ran from the clean face for up to 100 cycles. Residues can go on building up for thousands, so even a growth that isn't marked as still changing may later fall, or stop. By-products never return, one with a metal, Si or B but no C or H leaves no faster than its vapour pressure in that functional allows (where it isn't also a reactant, and the calculated solids and 100 Pa of O2 can make it up; RPBE's is often many powers of ten above the others', and can give false etching), and the face keeps its structure. In a cycle, residues stay on top and block the face, and a solid that their chemical potentials favour is only noted. The precursor was also run by itself, on the steps that all its cycles on this face share, and once more with its metal's carbides, nitrides, oxides and phosphides free to grow and one atomic layer of the film within reach. Any carbon of its own can also become graphite, with no barrier, in a third such run, and in no other. In those three its own O, and its N except on a nitride, are crowded as its other fragments are. No other solid has a surface of its own, so the model can miss the growth of an oxide that ends a real window. The cycles ended sooner only where they repeated exactly, or were very slow to integrate. Any others are marked as still changing if their deposit varied by over 5% plus 0.005 atoms a nm² in the last 30, unless they swing. A swing's mean can depend on the time steps. The metal and each calculated compound of the film's two elements can grow, with no barrier to nucleation or to mixing, though a bare metal atom reaches a compound only through its pure solid, and one atomic layer of the earlier film can react in each cycle, or in the whole of a reactant's run by itself. Many windows rest on that depth. Si or B that nothing takes up stays adsorbed, so its dose limits itself by assumption. Bare foreign adatoms that are under 1e-20 a site name no solid, unless the face also holds islands of them, or bare carbon chains.", "crowding": "A fragment's binding weakens as in DFT's layers of it, or of one with the same two or more atoms other than H, and steeply beyond the densest, which a small cell can make too sharp for a large ligand. Any other, and NH3, is raised by the layer's spreading pressure times its van der Waals footprint, and if it's volatile by at most its binding. Any attraction in DFT's layers is left out, unless single atoms gather into islands. A gas with a calculated vapour pressure counts as volatile above 1e-4 Pa, a sharp switch that can itself start or stop the growth. Only this cycle's own layers lend their curves, so another cycle on this face may crowd the same fragment differently. A molecule that may lie on top of the layer takes almost no room, so one that evaporates slowly can pile up past a layer. A metal complex's saddle is raised as its reactants are, and any other by the mean of its two sides. There are no hydrogen bonds between unlike species, so NH3 and H2O are hindered too much. In 5678 of our rev-vdW-DF2 calculations of a fragment or a saddle in a layer of another, made after this rule was chosen, the mean rise was 0.52 eV, and 0.80 eV by this rule, whose mean error was 0.50 eV (77% of the rises' mean size). 40% of those layers were of O, CO, Cl or F, and 75% on pure metals. A full layer can jam, since a step's products need their whole size in it, which can give a false lack of growth. Growth can be very sensitive to those sizes: making one residue 7% smaller cut one cycle's a hundredfold, and giving fragments that differ only in H their own sizes, in place of one, moved some onsets by over 200 K, in several functionals alike. The model also assumes that H crowds only H, that bare metal atoms crowd only each other, that a co-reactant's own O, N, halogen, Si, B, Al or Zn species crowd only each other (but for O beside a halide or oxide precursor), and that all the rest crowd each other. In DFT's layers those groups do crowd each other. The assumption stands in for a real layer's defects and for reactions on top of it, so the groups' amounts can add up to more than a real face holds. One further run has a single group. Where a layer was calculated in two cells, and its lone fragment binds more strongly in the wider one than in the narrower, that gain is left out, as is any smaller repulsion."}, "checks_against_measurements": ["This model missed our pass mark against published processes (70% of each outcome right, and temperatures within 50 K, better than guessing their median and 75% in order). So did an earlier version, whose cases guided its changes. It ran at its own doses, on flat faces, and is fitted to no case, but wasn't built blind to any. Growth counted, self-limited or not, at any temperature that the paper tried, unless one foreign solid stayed favoured. The figures are rev-vdW-DF2's. Its new cases are too few for a pass. Of 6 processes that grew the metal, it grew it in 3, but all of those are just old cases with one more dose. In 6 that grew an oxide or a nitride, it grew no metal, but nothing else either. For 7 precursors, its temperatures of decomposition were a mean 219 K from the published ones (42% of the absolute temperature; +162 K with its sign), or 120 K (23%; +40 K) if their carbon can become graphite, against 85 K for guessing their median. Many of the published ones are only upper bounds, and one is disputed. On the old cases, which are no test of the changes, it grew the metal in 19 of the 24 that did (RPBE in 4, and rev-vdW-DF2 in 2 if every adsorbate crowds every other), and wrongly in 3 of the 11 that didn't. It was off by 78 K (16%; +58 K) in 18 lowest reported temperatures of growth, against 47 K for guessing, and by 267 K (50%; +255 K) in 8 of decomposition, or 126 K (24%; +37 K) with graphite, against 86 K. Temperatures outside 50 to 650 °C count as those ends, and without graphite 9 of the 15 precursors didn't decompose below 650 °C. Most of the processes that grew the metal burn the ligands of Ru, Rh or Ir, and none confirms the model's growth from a chloride, or of a silicide or an aluminide.", "Against the tabulated enthalpies of 26 whole reactions of 12 precursors (halides, carbonyls and RuO₄), for each molecule of precursor, the mean absolute error was 1.57 eV (47% of the mean size) in rev-vdW-DF2, 1.59 (47%) in r²SCAN+rVV10, 1.94 (57%) in optB88-vdW and 1.76 (52%) in RPBE. Every one was too far uphill in every method, so the methods' spread doesn't show this error. VASP repeated three of them in all but RPBE, and was a further 0.05 to 0.36 eV uphill (2% to 13% of the error). In rev-vdW-DF2, 93 differences between them of over 0.3 eV (5.1 on average) were 15% off, and 95% had the right sign. So rev-vdW-DF2 missed our pass mark (0.5 eV and 15%). For 3 that burn two precursors' ligands, the mean absolute error was 5.53 eV (8.9% of the mean size) in rev-vdW-DF2, 4.46 (7.1%) in r²SCAN+rVV10, 5.67 (9.1%) in optB88-vdW and 4.88 (7.8%) in RPBE. So rev-vdW-DF2 missed our pass mark (the same).", "Against 15 barriers of small molecules on Ru, Rh, Ir and NiAl, derived from measurements (three are those of functionals that match molecular beams, one of them RPBE), the mean absolute error was 0.41 eV (46% of the mean size) in rev-vdW-DF2, 0.50 (55%) in r²SCAN+rVV10, 0.35 (39%) in optB88-vdW and 0.16 (18%) in RPBE. On average rev-vdW-DF2 put the 7 from the gas 0.56 eV (77%) too low, the 5 splittings on the surface 0.29 eV (31%) too low and the 3 recombinations 0.28 eV (22%) too high. In rev-vdW-DF2, 29 differences between them of over 0.2 eV (0.87 on average) were 58% off, and 86% had the right sign. So rev-vdW-DF2 missed our pass mark (0.2 eV and 25%, with differences under 50% off and 85% right in sign). RPBE met it. Trends between faces are barely tested. No measured case had a halogen, a precursor or a large ligand, or was on Mo or a silicide.", "Against 9 binding energies of H, O and small molecules on Ru, Rh and Ir, derived from measurements, the mean absolute error was 0.33 eV (29% of the mean size) in rev-vdW-DF2, 0.49 (43%) in r²SCAN+rVV10, 0.33 (29%) in optB88-vdW and 0.29 (25%) in RPBE. In rev-vdW-DF2, all of them were too strong. RPBE's error is mostly that of NH₃ and two alkanes, which it binds too weakly or not at all. In rev-vdW-DF2, 7 differences between them of over 0.2 eV (0.61 on average) were 25% off, and 100% had the right sign. So rev-vdW-DF2 missed our pass mark (0.2 eV and 25%, with differences under 50% off and 85% right in sign). Trends between faces are barely tested. No measured case had a halogen, a precursor or a large ligand, or was on Mo or a compound."], "this_network": {"fragments": 86, "steps": {"with a saddle": 135, "with no saddle on their lowest proposed path": 3, "with an estimated top": 1}, "layers": 21}, "how_steps_are_given": "Each functional's list is the reaction energy and the barrier (electronic, in eV), and log10 of the rate constant per second at 200, 300 and 400 °C. All are for the bare face, and count from reactants that lie apart, so crowding changes them. A rate is the constant times each reactant's coverage, and a landing's is for one site at its dose's pressure. The bonds and the prefactor are rev-vdW-DF2's, and the prefactor goes with the electronic barrier at 300 °C. The lists of fastest steps rank only scissions, chosen transfers and desorption, and not additions or most other reverse steps, which may be faster.", "cycle": {"simulation": "rev-vdW-DF2's at 175 °C", "outcome": "unlimited growth, with solid C favoured", "its last cycle's balance for each Rh atom, to two figures, without traces but with side reactions, which an endless supply of gas can make huge": "Rh(Me-amd)(CO)2(g) + 1.3 SiH3N(CH3)2(g) → 0.33 Rh3Si4(s) + 0.46 CH3CHNCH3(g) + 0.82 CH3NCCH2(g) + 0.72 CH3NCH2(g) + 1.3 HCN(g) + 2 CO(g) + 4.2 H2(g)", "route": "One closed route along that cycle's net flows, for one unit of Rh3Si4. Others run beside it, so its net reaction needn't be the balance.", "net": {"reaction": "3 Rh(Me-amd)(CO)2(g) + 4 SiH3N(CH3)2(g) → Rh3Si4(s) + 3 CH3NCCH2(g) + 4 CH3NCH2(g) + 3 HCN(g) + 6 CO(g) + 25/2 H2(g)", "electronic energy, and free energy at 200, 300 and 400 °C with each gas at 1 bar, in eV": {"rev-vdW-DF2": [14.28, -2.02, -4.86, -7.72], "r²SCAN+rVV10": [15.78, -0.53, -3.36, -6.22], "optB88-vdW": [14.47, -1.84, -4.67, -7.53], "RPBE": [12.51, -3.8, -6.64, -9.49]}, "agreement": "The functionals agree on the sign at 300 °C, where they differ by up to 3.28 eV, or 67% of its mean size.", "by_other_methods": {"about": "Enthalpy at 298 K, partly from measurement. The gases and the solid's free atoms are in each method, in Gaussians, with rev-vdW-DF2's vibrations. The atoms condense by their elements' measured enthalpies of sublimation (CRC Handbook, 2000), and a compound forms from its elements in rev-vdW-DF2. It has no spin–orbit coupling, whose lowering of a heavy atom would put deposition further downhill. No rate or simulation uses it. Against the tabulated enthalpies of 12 reductions of gaseous halides and oxides by H₂, the mean absolute error was 0.46 eV (20% of the mean size) in ωB97M-V, 0.55 (23%) in ωB97M(2) and 0.35 (15%) in CCSD(T). So ωB97M-V missed our pass mark (0.5 eV and 15%). On the 26 reactions by which the slabs' methods were checked, the mean absolute error was 0.72 eV (21% of the mean size) in ωB97M-V, 0.85 (25%) in ωB97M(2) and 0.32 (9.4%) in CCSD(T). On the 3 that burn ligands, the mean absolute error was 1.68 eV (2.7% of the mean size) in ωB97M-V, 1.68 (2.7%) in ωB97M(2) and 0.32 (2.1%) in CCSD(T) (on the 1 that gave a value). No scored case had Rh or Ir.", "enthalpy_at_25_°C_eV": {"CCSD(T)": 9.49, "ωB97M-V": 9.23, "ωB97M(2)": 10.9}}}, "doses": [{"dose": "Rh(Me-amd)(CO)2", "sum": "3 Rh(Me-amd)(CO)2(g) + 4 Si* → Rh3Si4(s) + 3 CH3NCCH2(g) + 3 HCN(g) + 6 CO(g) + 9/2 H2(g)", "steps": [{"step": "Rh(Me-amd)(CO)2(g) → Rh(Me-amd)(CO)2*", "times": "3", "rev-vdW-DF2": [-3.62, 0.0, 3.7, 3.7, 3.6], "r²SCAN+rVV10": [-4.01, 0.0, 3.7, 3.7, 3.6], "optB88-vdW": [-3.61, 0.0, 3.7, 3.7, 3.6], "RPBE": [-1.62, 0.0, 3.7, 3.7, 3.6]}, {"step": "Rh(Me-amd)(CO)2* → Rh(Me-amd)(CO)* + CO*", "times": "3", "rev-vdW-DF2": [-0.14, 0.77, 4.9, 6.3, 7.3], "r²SCAN+rVV10": [-0.09, 0.89, 3.6, 5.2, 6.4], "optB88-vdW": [-0.16, 0.71, 5.6, 6.9, 7.8], "RPBE": [-0.1, 0.78, 4.8, 6.2, 7.2], "bonds_at_the_saddle": "Rh–C 2.36 Å", "log10_prefactor": 13.1}, {"step": "Rh(Me-amd)(CO)* → Rh(Me-amd)* + CO*", "times": "3", "rev-vdW-DF2": [0.56, 1.22, -0.3, 2.0, 3.6], "r²SCAN+rVV10": [0.67, 1.35, -1.7, 0.8, 2.6], "optB88-vdW": [0.54, 1.19, 0.1, 2.3, 3.8], "RPBE": [0.53, 1.18, 0.2, 2.3, 3.9], "bonds_at_the_saddle": "Rh–C 3.76 Å", "log10_prefactor": 12.7}, {"step": "Rh(Me-amd)* → Rh* + Me-amd*", "times": "3", "rev-vdW-DF2": [0.3, 0.69, 5.0, 6.3, 7.2], "r²SCAN+rVV10": [0.35, 0.75, 4.4, 5.8, 6.7], "optB88-vdW": [0.27, 0.71, 4.7, 6.1, 7.0], "RPBE": [0.14, 0.81, 3.7, 5.2, 6.3], "bonds_at_the_saddle": "Rh–N 3.16 Å", "log10_prefactor": 12.3}, {"step": "Me-amd* → CH3CNCH3* + CH3N*", "times": "3", "rev-vdW-DF2": [0.93, 1.07, 2.3, 4.2, 5.5], "r²SCAN+rVV10": [0.99, 1.1, 2.0, 3.9, 5.3], "optB88-vdW": [0.97, 1.13, 1.6, 3.6, 5.0], "RPBE": [1.15, 1.43, -1.6, 1.0, 2.8], "bonds_at_the_saddle": "N–C 2.10 Å", "log10_prefactor": 13.6}, {"step": "CH3CNCH3* → CH3NCCH2* + H*", "times": "3", "rev-vdW-DF2": [0.39, 1.22, 0.9, 2.9, 4.3], "r²SCAN+rVV10": [0.31, 1.3, 0.1, 2.2, 3.7], "optB88-vdW": [0.41, 1.23, 0.7, 2.8, 4.2], "RPBE": [0.41, 1.29, 0.1, 2.2, 3.8], "bonds_at_the_saddle": "C–H 1.62 Å", "log10_prefactor": 13.6}, {"step": "CH3NCCH2* → CH3NCCH2(g)", "times": "3", "rev-vdW-DF2": [2.26, 2.26, -4.3, -0.3, 2.5], "r²SCAN+rVV10": [2.54, 2.54, -7.4, -2.8, 0.4], "optB88-vdW": [2.18, 2.18, -3.5, 0.4, 3.1], "RPBE": [1.24, 1.24, 6.5, 8.6, 10.1], "log10_prefactor": 19.6}, {"step": "CH3N* → CH2N* + H*", "times": "3", "rev-vdW-DF2": [-0.09, 0.41, 9.3, 9.9, 10.3], "r²SCAN+rVV10": [-0.16, 0.39, 9.5, 10.0, 10.4], "optB88-vdW": [-0.18, 0.43, 9.0, 9.6, 10.1], "RPBE": [-0.26, 0.47, 8.7, 9.3, 9.8], "bonds_at_the_saddle": "C–H 1.54 Å", "log10_prefactor": 13.5}, {"step": "CH2N* → HCN* + H*", "times": "3", "rev-vdW-DF2": [0.3, 0.89, 4.0, 5.4, 6.4], "r²SCAN+rVV10": [0.27, 0.92, 3.7, 5.1, 6.1], "optB88-vdW": [0.35, 1.03, 2.6, 4.2, 5.4], "RPBE": [0.48, 1.13, 1.4, 3.3, 4.6], "bonds_at_the_saddle": "C–H 1.46 Å", "log10_prefactor": 13.2}, {"step": "HCN* → HCN(g)", "times": "3", "rev-vdW-DF2": [1.05, 1.05, 6.1, 8.0, 9.2], "r²SCAN+rVV10": [1.18, 1.18, 4.8, 6.9, 8.3], "optB88-vdW": [1.0, 1.0, 6.7, 8.4, 9.6], "RPBE": [0.48, 0.48, 12.3, 13.0, 13.1], "log10_prefactor": 17.2}, {"step": "CO* → CO(g)", "times": "6", "rev-vdW-DF2": [1.28, 1.28, 3.1, 5.3, 6.8], "r²SCAN+rVV10": [1.32, 1.32, 2.7, 5.0, 6.5], "optB88-vdW": [1.23, 1.23, 3.6, 5.7, 7.2], "RPBE": [0.81, 0.81, 8.1, 9.4, 10.4], "log10_prefactor": 16.6}, {"step": "2 H* → H2*", "times": "9/2", "note": "Its top is the highest of several saddles.", "rev-vdW-DF2": [0.52, 0.73, 6.4, 7.7, 8.5], "r²SCAN+rVV10": [0.69, 0.84, 5.3, 6.7, 7.7], "optB88-vdW": [0.55, 0.88, 4.9, 6.4, 7.5], "RPBE": [0.46, 0.84, 5.3, 6.7, 7.7], "bonds_at_the_saddle": "H–H 1.30 Å", "log10_prefactor": 14.1}, {"step": "H2* → H2(g)", "times": "9/2", "rev-vdW-DF2": [0.05, 0.05, 11.7, 11.7, 11.6], "r²SCAN+rVV10": [0.05, 0.05, 11.7, 11.7, 11.6], "optB88-vdW": [0.07, 0.07, 11.6, 11.5, 11.5], "RPBE": [-0.01, 0.0, 12.4, 12.3, 12.1], "log10_prefactor": 12.2}, {"step": "Rh* → Rh(s)", "times": "3", "reaction_energy_eV": {"rev-vdW-DF2": -0.7, "r²SCAN+rVV10": -0.77, "optB88-vdW": -0.65, "RPBE": -0.54}}, {"step": "3/4 Rh(s) + Si* → 1/4 Rh3Si4(s)", "times": "4", "reaction_energy_eV": {"rev-vdW-DF2": -0.84, "r²SCAN+rVV10": -1.01, "optB88-vdW": -0.78, "RPBE": -0.84}}]}, {"dose": "SiH3N(CH3)2", "sum": "4 SiH3N(CH3)2(g) → 4 CH3NCH2(g) + 8 H2(g) + 4 Si*", "steps": [{"step": "SiH3N(CH3)2(g) → SiH3N(CH3)2*", "times": "4", "rev-vdW-DF2": [-1.76, 0.0, 5.0, 4.9, 4.9], "r²SCAN+rVV10": [-1.98, 0.0, 5.0, 4.9, 4.9], "optB88-vdW": [-1.7, 0.0, 5.0, 4.9, 4.9], "RPBE": [-0.62, 0.0, 5.0, 4.3, 3.7]}, {"step": "SiH3N(CH3)2* → SiH2N(CH3)2* + H*", "times": "4", "rev-vdW-DF2": [-0.9, 0.05, 12.8, 12.9, 12.9], "r²SCAN+rVV10": [-0.98, 0.07, 12.6, 12.7, 12.8], "optB88-vdW": [-0.88, 0.07, 12.7, 12.8, 12.8], "RPBE": [-0.83, 0.07, 12.6, 12.7, 12.8], "bonds_at_the_saddle": "Si–H 2.11 Å", "log10_prefactor": 13.3}, {"step": "SiH2N(CH3)2* → N(CH3)2* + SiH2*", "times": "4", "rev-vdW-DF2": [0.59, 0.59, 7.5, 8.6, 9.4], "r²SCAN+rVV10": [0.66, 0.67, 6.6, 7.9, 8.7], "optB88-vdW": [0.52, 0.55, 7.9, 8.9, 9.6], "RPBE": [0.36, 0.51, 8.3, 9.3, 9.9], "bonds_at_the_saddle": "N–Si 2.64 Å", "log10_prefactor": 13.8}, {"step": "N(CH3)2* → CH3NCH2* + H*", "times": "4", "rev-vdW-DF2": [0.55, 0.82, 4.8, 6.1, 7.0], "r²SCAN+rVV10": [0.54, 0.86, 4.3, 5.7, 6.7], "optB88-vdW": [0.55, 0.84, 4.6, 5.9, 6.9], "RPBE": [0.61, 0.95, 3.4, 4.9, 6.0], "bonds_at_the_saddle": "C–H 1.67 Å", "log10_prefactor": 13.3}, {"step": "CH3NCH2* → CH3NCH2(g)", "times": "4", "rev-vdW-DF2": [1.48, 1.48, 1.9, 4.4, 6.2], "r²SCAN+rVV10": [1.65, 1.65, 0.1, 2.9, 4.9], "optB88-vdW": [1.5, 1.5, 1.7, 4.2, 6.0], "RPBE": [0.75, 0.75, 9.7, 10.8, 11.6], "log10_prefactor": 17.4}, {"step": "SiH2* → SiH* + H*", "times": "4", "rev-vdW-DF2": [0.03, 0.46, 8.1, 8.9, 9.5], "r²SCAN+rVV10": [0.0, 0.49, 7.8, 8.7, 9.3], "optB88-vdW": [0.04, 0.52, 7.4, 8.3, 9.0], "RPBE": [-0.13, 0.36, 9.2, 9.8, 10.2], "bonds_at_the_saddle": "Si–H 1.71 Å", "log10_prefactor": 12.9}, {"step": "SiH* → Si* + H*", "times": "4", "rev-vdW-DF2": [-0.23, 0.35, 9.7, 10.3, 10.7], "r²SCAN+rVV10": [-0.21, 0.38, 9.4, 10.1, 10.5], "optB88-vdW": [-0.28, 0.38, 9.4, 10.1, 10.5], "RPBE": [-0.21, 0.4, 9.1, 9.8, 10.3], "bonds_at_the_saddle": "Si–H 1.58 Å", "log10_prefactor": 13.4}, {"step": "2 H* → H2*", "times": "8", "values": "as above"}, {"step": "H2* → H2(g)", "times": "8", "values": "as above"}]}]}, "competing_reactions": {"fastest_steps_of_each_reactant_and_ligand": {"Rh(Me-amd)(CO)2*": [{"step": "Rh(Me-amd)(CO)2* → Rh(CO)2* + Me-amd*", "note": "Its lowest proposed path had no saddle. Any further barrier is the height of a pose on that path over the lowest one.", "rev-vdW-DF2": [-0.69, 0.0, 12.6, 12.6, 12.6], "r²SCAN+rVV10": [-0.72, 0.0, 12.7, 12.7, 12.6], "optB88-vdW": [-0.73, 0.0, 12.6, 12.5, 12.5], "RPBE": [-0.99, 0.1, 11.4, 11.5, 11.7], "log10_prefactor": 12.6}, {"step": "Rh(Me-amd)(CO)2* + H* → Rh(CO)2* + HMe-amd*", "rev-vdW-DF2": [-0.55, 0.51, 7.7, 8.5, 9.2], "r²SCAN+rVV10": [-0.52, 0.54, 7.4, 8.3, 9.0], "optB88-vdW": [-0.51, 0.62, 6.6, 7.6, 8.4], "RPBE": [-0.9, 0.53, 7.5, 8.4, 9.1], "bonds_at_the_saddle": "Rh–N 2.33 Å, N–H 1.64 Å", "log10_prefactor": 13.1}, {"step": "Rh(Me-amd)(CO)2* → Rh(Me-amd)(CO)* + CO*", "values": "as above"}, {"step": "Rh(Me-amd)(CO)2* → Rh(Me-amd)(CO)2(g)", "rev-vdW-DF2": [3.62, 3.62, -17.7, -11.2, -6.6], "r²SCAN+rVV10": [4.01, 4.01, -21.9, -14.6, -9.5], "optB88-vdW": [3.61, 3.61, -17.7, -11.1, -6.6], "RPBE": [1.62, 1.62, 3.5, 6.3, 8.3], "log10_prefactor": 20.6}], "SiH3N(CH3)2*": [{"step": "SiH3N(CH3)2* → SiH2N(CH3)2* + H*", "values": "as above"}, {"step": "SiH3N(CH3)2* → N(CH3)2* + SiH3*", "rev-vdW-DF2": [-0.21, 0.69, 5.8, 7.1, 8.0], "r²SCAN+rVV10": [-0.21, 0.78, 4.9, 6.3, 7.3], "optB88-vdW": [-0.22, 0.63, 6.4, 7.6, 8.4], "RPBE": [-0.37, 0.73, 5.4, 6.8, 7.7], "bonds_at_the_saddle": "N–Si 2.23 Å", "log10_prefactor": 13.2}, {"step": "SiH3N(CH3)2* → SiH3N(CH3)2(g)", "rev-vdW-DF2": [1.76, 1.76, 0.5, 3.6, 5.8], "r²SCAN+rVV10": [1.98, 1.98, -1.9, 1.6, 4.1], "optB88-vdW": [1.7, 1.7, 1.1, 4.1, 6.2], "RPBE": [0.62, 0.62, 12.7, 13.1, 13.1], "log10_prefactor": 19.1}], "Me-amd*": [{"step": "Me-amd* → CH3CNCH3* + CH3N*", "values": "as above"}, {"step": "Me-amd* → CH3NC(CH2)NCH3* + H*", "rev-vdW-DF2": [0.67, 1.18, 1.9, 3.8, 5.1], "r²SCAN+rVV10": [0.67, 1.25, 1.2, 3.2, 4.6], "optB88-vdW": [0.67, 1.23, 1.4, 3.4, 4.7], "RPBE": [1.05, 1.53, -1.8, 0.7, 2.5], "bonds_at_the_saddle": "C–H 1.58 Å", "log10_prefactor": 14.1}], "CO*": [{"step": "CO* → CO(g)", "values": "as above"}, {"step": "CO* → C* + O*", "rev-vdW-DF2": [1.58, 2.48, -13.8, -9.2, -6.0], "r²SCAN+rVV10": [1.52, 2.57, -14.7, -10.0, -6.7], "optB88-vdW": [1.5, 2.41, -13.0, -8.6, -5.5], "RPBE": [1.65, 2.48, -13.8, -9.2, -6.0], "bonds_at_the_saddle": "C–O 2.26 Å", "log10_prefactor": 12.6}]}, "the_precursor_alone": {"about": "One dose and purge of the precursor on the clean face at 400 °C, in rev-vdW-DF2's simulation.", "gases_given_off_less_taken_up_per_nm2": {"CO(g)": 29000, "Rh(Me-amd)(CO)2(g)": -14000, "H2(g)": 11000, "HCN(g)": 9700, "CH3NCCH2(g)": 8100, "HMe-amd(g)": 4400, "CH3CHNCH3(g)": 2000}, "left_on_each_nm2": {"CN*": 0.12, "C2*": 0.11, "Rh*": 0.094}, "one_of_its_routes": "Rh(Me-amd)(CO)2(g) → Rh(s) + 3/4 HMe-amd(g) + 1/4 CH3NCCH2(g) + 1/4 HCN(g) + 2 CO(g)", "steps": [{"step": "Rh(Me-amd)(CO)2(g) → Rh(Me-amd)(CO)2*", "values": "as above"}, {"step": "Rh(Me-amd)(CO)2* → Rh(CO)2* + Me-amd*", "values": "as above"}, {"step": "Rh(CO)2* → Rh(CO)* + CO*", "rev-vdW-DF2": [0.56, 0.96, 2.6, 4.3, 5.6], "r²SCAN+rVV10": [0.66, 1.05, 1.6, 3.5, 4.9], "optB88-vdW": [0.55, 0.87, 3.5, 5.1, 6.2], "RPBE": [0.63, 0.72, 5.1, 6.4, 7.3], "bonds_at_the_saddle": "Rh–C 2.52 Å", "log10_prefactor": 12.8}, {"step": "Rh(CO)* + Me-amd* → Rh(Me-amd)(CO)*", "rev-vdW-DF2": [-0.02, 0.38, 8.7, 9.4, 9.9], "r²SCAN+rVV10": [-0.03, 0.39, 8.7, 9.4, 9.9], "optB88-vdW": [0.02, 0.45, 8.0, 8.8, 9.4], "RPBE": [0.26, 0.66, 5.8, 7.0, 7.8], "bonds_at_the_saddle": "Rh–N 3.05 Å", "log10_prefactor": 12.8}, {"step": "Rh(Me-amd)(CO)* → Rh(Me-amd)* + CO*", "values": "as above"}, {"step": "Rh(Me-amd)* → Rh* + Me-amd*", "values": "as above"}, {"step": "Me-amd* → CH3NC(CH2)NCH3* + H*", "times": "1/4", "values": "as above"}, {"step": "CH3NC(CH2)NCH3* → CH3NC(CH2)NCH2* + H*", "times": "1/4", "rev-vdW-DF2": [0.46, 0.97, 3.6, 5.1, 6.2], "r²SCAN+rVV10": [0.41, 1.02, 3.0, 4.7, 5.8], "optB88-vdW": [0.52, 1.08, 2.5, 4.2, 5.4], "RPBE": [0.7, 1.16, 1.5, 3.4, 4.8], "bonds_at_the_saddle": "C–H 1.74 Å", "log10_prefactor": 13.7}, {"step": "CH3NC(CH2)NCH2* → CH3NCCH2* + CH2N*", "times": "1/4", "rev-vdW-DF2": [0.1, 0.84, 6.0, 7.5, 8.6], "r²SCAN+rVV10": [0.05, 0.96, 4.7, 6.4, 7.6], "optB88-vdW": [0.01, 0.79, 6.6, 8.0, 8.9], "RPBE": [-0.46, 0.62, 8.4, 9.5, 10.2], "bonds_at_the_saddle": "N–C 1.94 Å", "log10_prefactor": 14.9}, {"step": "CH3NCCH2* → CH3NCCH2(g)", "times": "1/4", "values": "as above"}, {"step": "CH2N* → HCN* + H*", "times": "1/4", "values": "as above"}, {"step": "Me-amd* + H* → HMe-amd*", "times": "3/4", "rev-vdW-DF2": [0.14, 0.85, 4.9, 6.4, 7.4], "r²SCAN+rVV10": [0.19, 0.96, 3.8, 5.4, 6.6], "optB88-vdW": [0.22, 0.97, 3.6, 5.3, 6.5], "RPBE": [0.09, 1.05, 2.8, 4.6, 5.9], "bonds_at_the_saddle": "N–H 1.44 Å", "log10_prefactor": 13.9}, {"step": "HMe-amd* → HMe-amd(g)", "times": "3/4", "rev-vdW-DF2": [2.08, 2.08, -3.6, 0.1, 2.7], "r²SCAN+rVV10": [2.3, 2.3, -5.8, -1.8, 1.1], "optB88-vdW": [2.13, 2.13, -4.1, -0.3, 2.3], "RPBE": [1.05, 1.05, 7.5, 9.2, 10.4], "log10_prefactor": 18.4}, {"step": "HCN* → HCN(g)", "times": "1/4", "values": "as above"}, {"step": "CO* → CO(g)", "times": "2", "values": "as above"}, {"step": "Rh* → Rh(s)", "values": "as above"}]}, "by_thermodynamics": {"about": "Each reactant's most favourable overall reaction by itself or with the film, whatever its rate, among the calculated solids and this network's gases, by rev-vdW-DF2's free energy at 300 °C.", "Rh(Me-amd)(CO)2": {"reaction": "31/4 RhSi(s) + Rh(Me-amd)(CO)2(g) → 7/4 Rh5Si3(s) + 1/2 Si3N4(s) + SiO2(s) + 15/4 C(s) + 9/4 CH4(g)", "electronic energy, and free energy at 200, 300 and 400 °C with each gas at 1 bar, in eV": {"rev-vdW-DF2": [-9.7, -9.87, -9.89, -9.89], "r²SCAN+rVV10": [-10.65, -10.82, -10.84, -10.84], "optB88-vdW": [-10.17, -10.34, -10.36, -10.36], "RPBE": [-7.54, -7.72, -7.73, -7.74]}, "agreement": "The functionals agree on the sign at 300 °C, where they differ by up to 3.11 eV, or 32% of its mean size."}, "SiH3N(CH3)2": {"reaction": "SiH3N(CH3)2(g) → 1/4 Si3N4(s) + 1/4 SiC(s) + H2(g) + 7/4 CH4(g)", "electronic energy, and free energy at 200, 300 and 400 °C with each gas at 1 bar, in eV": {"rev-vdW-DF2": [-2.97, -3.84, -4.0, -4.16], "r²SCAN+rVV10": [-3.24, -4.11, -4.27, -4.43], "optB88-vdW": [-3.0, -3.87, -4.04, -4.19], "RPBE": [-2.63, -3.5, -3.66, -3.82]}, "agreement": "The functionals agree on the sign at 300 °C, where they differ by up to 0.61 eV, or 15% of its mean size."}}, "decomposition_in_the_gas": {"method": "Single points in Gaussian bases in our DFT code, on PBE0-D3(BJ) structures, for the single steps that a search with the learned potential OrbMol-v2 found likeliest. Saddles have transition-state theory's rates, and bonds that break without one a ceiling, from rejoining at every collision. The rates are for 10 Pa of the vapour in 100 Pa of N2, and are forward ones alone, so less is lost where the products rejoin. Surfaces, chains and routes of several steps aren't counted, and can be far faster. Against 5 measured rates of silanes' and aluminium alkyls' eliminations at high pressure, the rates were off by a mean factor of 18.1 in ωB97M-V, 19.8 in PBE0-D3(BJ) and 86.0 in r²SCAN-D4. As free-energy barriers, in ωB97M-V, 8 differences between them of over 0.2 eV (0.68 on average) were 29% off, and 100% had the right sign. So ωB97M-V missed our pass mark (tenfold, with differences under 50% off and 85% right in sign). No transition metal's rate was checked, nor the slowing at low pressure. These rates aren't in the simulation.", "Rh(Me-amd)(CO)2": {"fastest_at_400_°C": "Rh(Me-amd)(CO)2 → Rh(Me-amd)(CO) + CO", "log10 of a ceiling on the calculated channels' forward rate per second at 200, 300 and 400 °C": {"ωB97M-V": [-3.4, 0.4, 3.0], "PBE0-D3(BJ)": [-6.4, -2.1, 0.9], "r²SCAN-D4": [-8.4, -3.7, -0.4], "ωB97M(2)": [-6.0, -1.8, 1.2], "CCSD(T)": [-5.2, -1.1, 1.8]}}, "SiH3N(CH3)2": {"fastest_at_400_°C": "SiH3N(CH3)2 → SiHN(CH3)2 + H2", "log10 of the calculated channels' forward rate per second at 200, 300 and 400 °C": {"ωB97M-V": [-14.8, -9.8, -6.3], "PBE0-D3(BJ)": [-13.4, -8.7, -5.3], "r²SCAN-D4": [-12.9, -8.3, -4.9], "ωB97M(2)": [-15.8, -10.6, -7.0], "CCSD(T)": [-15.0, -10.0, -6.5]}}}}, "simulated_growth": {"about": "Simulated every 25 °C. Growth is the metal's atoms a nm² in the last cycle, and counts from 0.15. It's unlimited, as in chemical vapour deposition, if it's over 30 or if a dose of the precursor by itself still deposits over a quarter as much after 200 to 1,900 s of it, on the shared steps, which lack any traps or routes that this cycle's add. That deposit may then still be changing, by tenfold or more. What one reactant deposits otherwise is named at about that share, and etching is a net loss of the metal. Such rates assume an endless supply of gas. Self-limited growth needn't be saturated, since the cycle may clear the residues that stop a reactant by itself. A window is where growth is self-limited, the metal's share of the deposit is within 9 at.% of the film's, the precursor doesn't go on depositing with its residues, and no foreign solid is named. One is named only if it's favoured at the end of every dose (in unlimited growth, of the precursor's), among the elements and the incomplete set of compounds, nearly all binary, that were calculated. The face also has to hold over one atom a nm² of each of its foreign elements, even if only in whole ligands, so a solid may be favoured within a window too. Of several, the one that gains most for each of its atoms is named, though another may be more stable. Where the cycles swing, and no solid passes that test in all of them, one that passes it in over half of them is named. All four functionals put every checked deposition from a halide, a carbonyl or RuO4 too far uphill, by about half of its enthalpy's mean size, so a lack of growth, or etching, may be false even where they agree.", "doubt": "Any metal from the precursor by itself grows at this compound face's rates, though it would soon cover the face, so such growth may be false. As the precursor lands, a ligand already lets go of much of its hold on the metal, so its binding includes that, and its first barriers aren't those of the whole molecule. Whether a search finds such a form is partly chance, and can make similar precursors' binding differ by over 2 eV. The precursor's carbon has no sink in the model's main runs, so any that stays shuts the face, and limits the growth by assumption. A lack of deposition by the precursor alone, or a window's upper end, is therefore no sign that it's stable. In the other limit, if its carbon can also become graphite with no barrier, which may be too easy, the precursor alone first goes on depositing at 175 °C in rev-vdW-DF2. Only bare C atoms and chains become graphite, so any other fragments can jam the face, and delay that by over 100 K. At 125 °C in RPBE, where no growth is given, Rh starts to deposit within 200 more cycles, though perhaps not as the pure film. A functional was run so long at one temperature at most, so growth may start late at others too. At 200 °C in RPBE the cycles don't settle, but swing, and their mean is given. Such swings need the model's uniform layer, and may not be real.", "rev-vdW-DF2": {"outcomes": {"50 to 100 °C": "no growth of RhSi", "125 °C": "no growth of RhSi, with solid SiC favoured", "150 °C": "no growth of RhSi, with solid Si3N4 favoured", "175 to 650 °C": "unlimited growth, with solid C favoured"}, "°C": [100, 150, 200, 250, 300, 350, 400], "Rh in a cycle": [0.0078, 0.14, 3.1, 36, 380, 2700, 14000], "Si in a cycle": [0.011, 0.19, 4.1, 48, 500, 3600, 19000], "Rh from the precursor alone, with no sink for its carbon": [0, 0.075, 2.7, 38, 380, 2700, 14000], "Rh from the precursor alone, if its residues can form solids, and its carbon graphite, with no barrier": [0, 0.075, 2.7, 38, 380, 2700, 14000], "C left in broken ligands by its first dose": [12, 12, 6.9, 5.0, 1.2, 0.51, 0.33], "at_150_°C_where_the_cycles_give_no_growth": {"left_on_each_nm2": {"Si*": 15, "Rh(CO)2*": 2.4, "CH2NC*": 0.8, "Rh(CO)*": 0.28}, "most_limiting_step": "Rh(CO)* → Rh* + CO*, in the dose and purge of SiH3N(CH3)2. Its barrier on the bare face is 1.24 eV. Made ten times faster both ways, it raises the growth a few cycles later from 0.14 to 0.23, the most of 29 tried that pile up no residue. Over the last 20 of 200 more cycles the mean growth is 0.23 with that haste, and 0.15 without. It makes a bare adatom, which real growth may not need."}}, "r²SCAN+rVV10": {"outcomes": {"50 to 100 °C": "no growth of RhSi", "125 °C": "no growth of RhSi, with solid SiC favoured", "150 °C": "no growth of RhSi, with solid C favoured", "175 °C": "no growth of RhSi, with solid Si3N4 favoured", "200 °C": "unlimited growth, with solid Si3N4 favoured", "225 to 650 °C": "unlimited growth, with solid C favoured"}, "°C": [100, 150, 200, 250, 300, 350, 400], "Rh in a cycle": [0, 0.017, 0.59, 2.8, 26, 240, 1600], "Si in a cycle": [0, 0.022, 0.79, 3.7, 34, 320, 2100], "Rh from the precursor alone, with no sink for its carbon": [0, 0.0055, 0.26, 3.5, 29, 240, 1600], "Rh from the precursor alone, if its residues can form solids, and its carbon graphite, with no barrier": [0, 0.0055, 0.26, 3.5, 29, 240, 1600], "C left in broken ligands by its first dose": [8.5, 11, 12, 12, 9.4, 2.4, 1.4], "at_175_°C_where_the_cycles_give_no_growth": {"left_on_each_nm2": {"Si*": 15, "Rh(CO)2*": 1.6, "Rh(Me-amd)(CO)*": 0.96, "CN*": 0.38}, "most_limiting_step": "Rh(Me-amd)(CO)* → Rh(Me-amd)* + CO*, in the dose and purge of SiH3N(CH3)2. Its barrier on the bare face is 1.35 eV. Made ten times faster both ways, it raises the growth a few cycles later from 0.11 to 0.3, the most of 21 tried that pile up no residue. Over the last 20 of 200 more cycles the mean growth is 0.54 with that haste, and 0.12 without."}}, "optB88-vdW": {"outcomes": {"50 to 75 °C": "no growth of RhSi", "100 °C": "no growth of RhSi, with solid C favoured", "125 to 175 °C": "unlimited growth, with solid Si3N4 favoured", "200 to 650 °C": "unlimited growth, with solid C favoured"}, "°C": [100, 150, 200, 250, 300, 350, 400], "Rh in a cycle": [0.024, 0.74, 3.0, 59, 650, 4400, 23000], "Si in a cycle": [0.031, 0.99, 3.9, 78, 860, 5900, 30000], "Rh from the precursor alone, with no sink for its carbon": [0.0059, 0.47, 5.0, 61, 650, 4400, 23000], "Rh from the precursor alone, if its residues can form solids, and its carbon graphite, with no barrier": [0.0059, 0.47, 5.0, 61, 650, 4400, 23000], "C left in broken ligands by its first dose": [12, 12, 7.7, 3.3, 2.0, 0.41, 0.34], "at_100_°C_where_the_cycles_give_no_growth": {"left_on_each_nm2": {"Si*": 7.3, "Rh(Me-amd)(CO)*": 2.1, "SiN(C(CH3)(NCH3))(CH3)*": 1.7, "Me-amd*": 0.09}, "most_limiting_step": "Rh(Me-amd)(CO)* → Rh(Me-amd)* + CO*, in the dose and purge of SiH3N(CH3)2. Its barrier on the bare face is 1.19 eV. Made ten times faster both ways, it raises the growth a few cycles later from 0.024 to 0.18, the most of 1 tried that pile up no residue. Over the last 20 of 200 more cycles the mean growth is 0.17 with that haste, and 0.024 without."}}, "RPBE": {"outcomes": {"50 to 100 °C": "no growth of RhSi", "125 °C": "no growth of RhSi, with solid Si3N4 favoured", "150 to 175 °C": "self-limited growth, with solid Si3N4 favoured", "200 °C": "unlimited growth, with solid C favoured; a dose converts or removes nearly all of the main solid within reach, so the amounts may depend on that assumed depth", "225 °C": "unlimited growth, with solid Si3N4 favoured", "250 to 275 °C": "unlimited growth, with solid C favoured; a dose converts or removes nearly all of the main solid within reach, so the amounts may depend on that assumed depth", "300 to 550 °C": "unlimited growth, with solid C favoured", "575 to 650 °C": "unlimited growth, off the film's composition"}, "°C": [100, 150, 200, 250, 300, 350, 400], "Rh in a cycle": [0.011, 0.7, 2.8, 12, 72, 550, 3000], "Si in a cycle": [0, 0.69, 3.5, 16, 96, 740, 3200], "Rh from the precursor alone, with no sink for its carbon": [0.018, 0.021, 0.79, 8.2, 66, 550, 3000], "Rh from the precursor alone, if its residues can form solids, and its carbon graphite, with no barrier": [0.018, 0.021, 0.79, 8.2, 66, 550, 3000], "still_changing_in_the_last_cycle": "75 °C", "earlier_cycles_that_did_grow_where_the_last_doesn't,_if_ten_or_more": {"125 °C": 10}, "where_the_layer_swings_from_cycle_to_cycle_so_that_the_last_ones'_mean_is_given": "200 °C", "C left in broken ligands by its first dose": [2.2, 4.4, 7.9, 0.0069, 0, 0, 0], "at_125_°C_where_the_cycles_give_no_growth": {"left_on_each_nm2": {"SiN(C(CH3)(NCH3))(CH3)*": 3.2, "Me-amd*": 2.5, "Rh(Me-amd)(CO)*": 0.053}, "Rh in a cycle, as the mean of the last 20 of 200 more": 0.19, "most_limiting_step": "None was confirmed. Making Me-amd* → CH3CNCH3* + CH3N* ten times faster both ways raises the growth a few cycles later from 0.0086 to 0.031, the most of 16 tried that pile up no residue, but that gain fades. Over the last 20 of 200 more cycles the mean growth is 0.19 with that haste, and 0.19 without. No other step was followed so long."}}, "rev-vdW-DF2, if every adsorbate crowds every other": {"50 to 100 °C": "no growth of RhSi", "125 to 150 °C": "no growth of RhSi, with solid Si3N4 favoured", "175 °C": "no growth of RhSi, with solid C favoured", "200 to 575 °C": "no growth of RhSi", "600 °C": "unlimited growth, with solid SiC favoured", "625 °C": "unlimited growth, with solid C favoured", "650 °C": "no growth of RhSi"}}, "one_simulated_cycle": {"about": "Cycle 68 of rev-vdW-DF2's simulation at 175 °C, on each nm². Only the largest amounts are given.", "doses": [{"dose": "Rh(Me-amd)(CO)2", "gases_given_off_less_taken_up": {"CO(g)": 1.5, "Rh(Me-amd)(CO)2(g)": -0.84, "CH3NCCH2(g)": 0.68, "HCN(g)": 0.55, "H2(g)": 0.5, "CH3NCH2(g)": 0.2, "CH3CHNCH3(g)": 0.099}, "left_after_its_purge": {"Si*": 14, "CH2NC*": 1.4, "CN*": 1.1, "Rh(CO)2*": 0.86, "Rh(Me-amd)(CO)*": 0.32, "Rh(CO)*": 0.28}, "change_in_solids": {"Rh3Si4(s)": 0.17}}, {"dose": "SiH3N(CH3)2", "gases_given_off_less_taken_up": {"H2(g)": 3.1, "SiH3N(CH3)2(g)": -1.1, "HCN(g)": 0.51, "CH3NCH2(g)": 0.41, "CH3CHNCH3(g)": 0.28, "CO(g)": 0.17, "HN(CH3)2(g)": 0.012}, "left_after_its_purge": {"Si*": 15, "CH2NC*": 1.4, "CN*": 1.1, "Rh(CO)2*": 0.99, "CH3NCCH2*": 0.47, "CH3CNCH3*": 0.23}, "change_in_solids": {"Rh3Si4(s)": 0.1}}]}, "simulated_window_up_to_400_°C": {"rev-vdW-DF2": "none", "r²SCAN+rVV10": "none", "optB88-vdW": "none", "RPBE": "none", "agreement": "No functional has one.", "rev-vdW-DF2, if every adsorbate crowds every other": "none", "self-limited growth, without the window's other conditions": {"rev-vdW-DF2": "none", "r²SCAN+rVV10": "none", "optB88-vdW": "none", "RPBE": "150 to 175 °C"}}}